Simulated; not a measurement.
{"formula": "Ba4Bi2O", "space_group": "I4mm", "property": "shifts of the vibrations at Γ with pressure", "method": {"name": "harmonic modes at Γ, from force constants by displacements in r²SCAN+rVV10, in cells with 2% less and more volume, with the shape and atoms relaxed", "program": "The DFT code, with our own scripts for the modes and their slopes", "known_error": "In our tests on 14 insulators without moments, half of 62 measured slopes, all under 10 cm⁻¹ per GPa, were met within 0.4, and nine in ten within 1.1."}, "notes": ["A Grüneisen parameter is −d ln ν/d ln V, and a slope is that times the frequency over the bulk modulus, both at zero pressure and 0 K.", "Under 50 cm⁻¹ neither a Grüneisen parameter nor a slope counts as a value, since a small error in the forces can change them much.", "In our tests, two codes' Grüneisen parameters differed by up to 0.15 for lines above 170 cm⁻¹, and mostly by up to 0.4 for those from 90 to 150, and none under 90 was compared. For a line near 90 cm⁻¹ that pressure softens fast, they were −5.9 and −4.4.", "Polar modes are taken at their transverse frequencies.", "The vibrations are calculated without spin–orbit coupling, which can shift them with such heavy atoms.", "The remaining notes are on the crystal's structure and ground state.", "The ground state's two gaps alone don't show whether spin–orbit coupling has inverted the bands.", "Without spin–orbit coupling, the gap in r²SCAN+rVV10 of a compound of Pb, Bi or Po can be far wider than the real one, as it is in PbTe and Bi₂Te₃.", "With spin–orbit coupling a gap in r²SCAN+rVV10 is usually too narrow, unless the bands are inverted, so it needn't be nearer the real one than the gap without."], "structure": {"cell": {"a": 5.26, "c": 18.766}, "sites": [["Ba", "2a", 0, 0, 0], ["Ba", "2a", 0, 0, 0.3436], ["Ba", "4b", 0, 0.5, 0.1632], ["Bi", "2a", 0, 0, 0.5276], ["Bi", "2a", 0, 0, 0.8023], ["O", "2a", 0, 0, 0.144]], "relaxed_in": "r²SCAN+rVV10", "starting_structure": "a calculated one from the Materials Project"}, "values": {"highest_mode_slope_cm-1_per_GPa": -8.1, "highest_mode_gruneisen_parameter": -1.26, "least_gruneisen_parameter_of_modes_from_50_cm-1": -1.26, "modes": [{"frequency_cm-1": 45, "symmetry": "E", "allowed_in": "Raman and infrared", "gruneisen_parameter": null, "slope_cm-1_per_GPa": null, "kinetic_energy_and_motion": "Bi 63%, Ba 37%"}, {"frequency_cm-1": 56, "symmetry": "E", "allowed_in": "Raman and infrared", "gruneisen_parameter": 1.5, "slope_cm-1_per_GPa": 2.4, "kinetic_energy_and_motion": "Ba 87%"}, {"frequency_cm-1": 61, "symmetry": "B1", "allowed_in": "Raman", "gruneisen_parameter": 0.6, "slope_cm-1_per_GPa": 1.1, "kinetic_energy_and_motion": "Ba 100%"}, {"frequency_cm-1": 66, "symmetry": "E", "allowed_in": "Raman and infrared", "gruneisen_parameter": 1.6, "slope_cm-1_per_GPa": 3.2, "kinetic_energy_and_motion": "Ba 51%, Bi 49%"}, {"frequency_cm-1": 69, "symmetry": "A1", "allowed_in": "Raman and infrared", "gruneisen_parameter": 0.4, "slope_cm-1_per_GPa": 0.8, "kinetic_energy_and_motion": "Ba 50%, Bi 45%"}, {"frequency_cm-1": 74, "symmetry": "E", "allowed_in": "Raman and infrared", "gruneisen_parameter": 1.8, "slope_cm-1_per_GPa": 3.9, "kinetic_energy_and_motion": "Ba 68%, Bi 32%"}, {"frequency_cm-1": 79, "symmetry": "A1", "allowed_in": "Raman and infrared", "gruneisen_parameter": 2.7, "slope_cm-1_per_GPa": 6.2, "kinetic_energy_and_motion": "Ba 50%, Bi 49%"}, {"frequency_cm-1": 92, "symmetry": "A1", "allowed_in": "Raman and infrared", "gruneisen_parameter": 1.2, "slope_cm-1_per_GPa": 3.3, "kinetic_energy_and_motion": "Bi 61%, Ba 38%"}, {"frequency_cm-1": 106, "symmetry": "A1", "allowed_in": "Raman and infrared", "gruneisen_parameter": 0.6, "slope_cm-1_per_GPa": 1.9, "kinetic_energy_and_motion": "Ba 94%"}, {"frequency_cm-1": 108, "symmetry": "E", "allowed_in": "Raman and infrared", "gruneisen_parameter": 0.1, "slope_cm-1_per_GPa": 0.4, "kinetic_energy_and_motion": "Ba 96%"}, {"frequency_cm-1": 201, "symmetry": "E", "allowed_in": "Raman and infrared", "gruneisen_parameter": 2.46, "slope_cm-1_per_GPa": 14.6, "kinetic_energy_and_motion": "O 95%; stretches Ba–O"}, {"frequency_cm-1": 217, "symmetry": "A1", "allowed_in": "Raman and infrared", "gruneisen_parameter": -1.26, "slope_cm-1_per_GPa": -8.1, "kinetic_energy_and_motion": "O 88%; stretches Ba–O"}], "bulk_modulus_GPa": 34, "percent_change_of_axes_for_1_percent_of_volume": {"a": 0.28, "c": 0.43}}, "ground_state": {"method": "r²SCAN+rVV10", "program": "dft", "energy_above_hull_meV_per_atom": 0, "magnetic_order": "none"}, "notes_on_the_results": {"notes": ["A separate calculation of its harmonic spectrum, by frozen waves, found no imaginary mode at its own wavevectors."]}, "run_times": {"this_property": ["r²SCAN+rVV10 relaxation in a fixed cell, 5 runs (7 atoms, 147 k-points): from 8 s (2 steps) to 15 s (4 steps) on 16 vCPUs (AMD EPYC), summing to 57 s.", "r²SCAN+rVV10 finite-difference Γ-point phonons with their ground state, 4 runs (7 atoms): from 86 s (100 k-points) to 3.8 min (392 k-points) on 16 vCPUs (AMD EPYC), summing to 10 min.", "Together these used 3.0 vCPU-hours."]}}